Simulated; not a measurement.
{"material": "amorphous SiO₂/largely crystalline HfO₂ with an oxide layer of 50% Ce and 50% Sc", "family": "dipole layers between amorphous silica and largely crystalline hafnia", "design": {"dopant": "Sc", "codopant": "Ce", "share": 50}, "added_cations_1e14_per_cm2": {"Ce": 3.63, "Sc": 3.63}, "method": "Learned potentials made this structure. NEP89 quenched the two films, and PET-MAD relaxed them, and then, with every mass set to 25 u, melted the middle of the stack at 5000 K, held it at 3200 K for 4.5 ps, cooled it to 1400 K in 9 ps and then to 100 K, and relaxed it. r²SCAN at 500 eV (PAW, Γ point, dipole correction) then relaxed it for up to 12 steps, towards 0.12 eV/Å. Atoms tagged 0 stayed where the potentials put them, and those tagged 2 moved as one body. The undoped stacks' and crystalline oxides' values were calculated beforehand in the DFT code, with the same PAW files. A threshold shift is the vacuum step of a blank, which is the same stack with a layer of HfO₂, less this stack's.", "check_against_measurements": "This method missed its check: for six elements, differences between mean shifts were 0.32 V off, where 0.25 was allowed and predicting no change gives 0.44. That supports a large change's direction, and not its size. The other quantities are unchecked. No measured shift was compared for Ce. Measured with Sc alone, in other stacks: −0.05 V for a whole film of its oxide, with fixed charge taken out (Adachi et al., ECS Transactions 11(4), 157, 2007).", "limits": "There is no silicon channel, gate metal or fixed charge, and the layer was put at the interface by hand. The potentials have no explicit long-range electrostatics. PET-MAD's energies favour large dipoles more than r²SCAN's do, so it probably exaggerates differences between layers. The slab's free faces can set its gap. The melt's height is fixed by an assumed volume for each oxide, which the added thickness mostly repeats.", "note": "This is one small glass. Its step scatters from glass to glass by 0.6 to 1.2 V, depending on the layer, so only the mean of many is a prediction. A state's shares are as the DFT code divides it among the atoms, and another division would give other shares.", "zero_of_the_shifts": "The blank only adds HfO₂ to HfO₂, which should shift nothing, yet its vacuum step lies 0.26 ± 0.05 V from that of the stack with no layer, for an unknown cause. So the zero of these shifts is unsure by about that much, and those from the blank were mostly more negative than the measured ones.", "threshold_shift_of_all_cells_V": {"mean": -0.417, "standard_error": 0.062, "cells": 126, "mean_from_the_stack_with_no_layer": -0.152}, "r2SCAN": {"vacuum_step_hafnia_less_silica_eV": -0.276, "slab_gap_eV": 1.259, "highest_filled_state_shares": {"Si": 0.0, "O": 0.95, "Hf": 0.05, "Ce": 0.0, "Sc": 0.0}, "lowest_empty_state_shares": {"Si": 0.0, "O": 0.04, "Hf": 0.0, "Ce": 0.95, "Sc": 0.0}, "threshold_shift_V": -1.557, "largest_force_left_eV_per_angstrom": 0.089, "dopants": {"Ce": {"effective_coordination_number": 5.34, "oxygen_bond_angstrom": 2.235, "share_of_its_oxygens_on_Si": 0.53, "share_of_its_oxygens_on_Hf": 0.35}, "Sc": {"effective_coordination_number": 4.89, "oxygen_bond_angstrom": 2.062, "share_of_its_oxygens_on_Si": 0.5, "share_of_its_oxygens_on_Hf": 0.44}}, "Si_O_Si_bridges": 41, "oxygens_on_one_Si": 15, "O_O_bonds": 0}, "structure_from_the_learned_potentials": {"cell_angstrom": [10.5, 10.5, 29.0], "elements": "Si O O O O Si O Si O O O O O O O O Si O O O O Si Si O Si Si Si Si O O O O O O O O O Si O O O Si Si O O O Si O Si Si Si Si O O Si O O O O O O O Si Si O O Si Si O Si O O Hf O O O Hf O O Hf O Hf Hf Hf O O O Hf Hf Hf O O O O O O O O O O O Hf O Hf Hf O O O Hf Hf O Hf O Hf O O O O O Hf Hf O O O O O Hf O O O O Hf Hf O Hf O O O O O O O Hf Hf O Ce O Sc O Sc O Sc O Ce O O Ce O O Ce O O O O Sc O", "tags": "1111100110011010000000000111011101111111110010011001101101101011000000012121111111212112121212121221222211211111112122222122211122122111222212221111111111111111111111", "positions_angstrom": [[3.446, 6.433, 13.737], [5.899, 2.933, 10.385], [10.387, 8.367, 12.59], [2.057, 7.296, 13.969], [3.924, 10.365, 10.474], [8.188, 0.898, 6.904], [1.486, 5.811, 5.255], [2.494, 9.708, 11.117], [2.31, 8.095, 10.976], [5.612, 6.841, 7.252], [10.018, 4.666, 8.515], [8.411, 3.46, 10.174], [9.102, 4.855, 13.106], [2.063, 1.444, 7.875], [8.738, 8.943, 10.54], [3.98, 1.221, 5.927], [5.26, 0.381, 6.498], [0.76, 6.857, 7.571], [5.217, 0.581, 8.098], [10.128, 4.132, 6.008], [8.543, 2.496, 7.231], [6.962, 6.324, 8.05], [1.515, 7.2, 6.165], [6.756, 0.891, 6.092], [4.861, 9.972, 9.206], [2.067, 6.493, 11.188], [9.674, 2.532, 10.634], [8.77, 0.917, 13.179], [9.312, 0.175, 5.93], [9.142, 1.369, 11.641], [6.878, 4.936, 11.795], [2.352, 10.216, 12.63], [3.102, 7.544, 6.378], [8.64, 9.878, 16.352], [8.299, 9.854, 12.981], [3.33, 6.031, 12.133], [6.294, 9.55, 9.878], [0.173, 4.6, 12.659], [1.436, 10.393, 10.12], [10.397, 1.773, 9.37], [6.594, 5.384, 9.327], [8.83, 8.58, 12.136], [1.259, 4.335, 5.969], [4.125, 8.691, 8.513], [1.801, 5.789, 9.741], [7.865, 5.227, 7.185], [2.407, 1.551, 6.245], [7.968, 7.251, 12.529], [7.692, 5.69, 12.944], [0.943, 5.465, 8.392], [9.067, 4.085, 7.264], [7.768, 9.155, 9.25], [9.972, 6.871, 14.785], [0.387, 9.993, 7.794], [0.533, 7.804, 13.992], [7.834, 2.889, 16.171], [1.448, 0.438, 5.549], [0.484, 9.066, 15.047], [0.733, 5.985, 12.005], [7.754, 7.709, 8.483], [0.211, 3.454, 11.495], [8.077, 10.421, 8.249], [6.928, 4.164, 10.371], [3.65, 1.149, 16.157], [0.643, 8.482, 5.612], [5.111, 9.277, 6.173], [0.287, 9.986, 6.171], [4.492, 8.036, 7.056], [2.027, 2.975, 5.511], [0.948, 0.635, 8.796], [1.867, 4.512, 7.472], [4.929, 2.708, 13.227], [8.39, 9.791, 22.206], [0.625, 2.783, 19.531], [4.509, 9.784, 23.692], [3.498, 2.725, 20.057], [10.121, 1.022, 19.594], [7.429, 1.763, 13.532], [8.767, 1.309, 18.153], [2.029, 6.39, 18.33], [3.312, 6.276, 20.064], [4.711, 7.921, 19.569], [0.555, 1.029, 23.303], [2.09, 9.782, 18.321], [7.275, 1.042, 21.923], [0.581, 6.2, 19.655], [8.611, 6.347, 20.107], [5.807, 1.037, 23.317], [9.576, 8.145, 16.433], [3.147, 6.275, 22.212], [0.78, 9.756, 19.862], [1.7, 9.777, 23.731], [6.166, 4.556, 17.94], [4.509, 6.278, 23.694], [3.389, 9.85, 20.013], [1.702, 6.274, 23.731], [3.518, 0.749, 17.805], [6.955, 6.29, 23.745], [1.704, 2.776, 23.73], [8.78, 4.573, 18.121], [4.559, 4.534, 21.729], [0.558, 8.027, 23.308], [4.556, 1.032, 21.731], [0.556, 4.527, 23.306], [4.749, 1.063, 19.529], [5.911, 7.551, 17.749], [4.512, 2.786, 23.686], [8.073, 6.572, 16.448], [7.35, 6.187, 18.515], [9.881, 8.177, 19.695], [0.923, 5.575, 16.79], [7.371, 2.802, 18.354], [5.912, 2.78, 19.749], [10.06, 4.387, 19.706], [9.802, 1.041, 21.719], [3.228, 4.814, 17.965], [9.807, 8.036, 21.724], [4.56, 8.026, 21.734], [9.76, 9.79, 23.677], [5.806, 4.537, 23.319], [8.393, 6.29, 22.212], [4.171, 2.809, 16.412], [7.278, 8.039, 21.926], [6.955, 2.788, 23.739], [6.952, 9.788, 23.736], [8.766, 9.841, 20.136], [4.6, 4.436, 19.519], [5.087, 0.885, 15.355], [2.029, 1.027, 21.915], [9.761, 6.285, 23.685], [6.234, 1.053, 17.923], [8.391, 2.791, 22.208], [3.145, 9.778, 22.214], [0.639, 0.53, 17.632], [6.92, 9.617, 17.604], [3.206, 8.039, 18.1], [9.804, 4.539, 21.723], [2.033, 8.025, 21.922], [7.277, 4.544, 21.928], [2.029, 4.526, 21.917], [8.583, 2.872, 20.105], [9.763, 2.787, 23.679], [5.808, 8.034, 23.321], [3.145, 2.778, 22.208], [5.347, 10.138, 12.799], [2.259, 3.959, 15.974], [5.836, 6.212, 19.889], [9.68, 1.252, 16.396], [6.252, 8.941, 15.756], [4.752, 9.513, 14.551], [0.852, 4.269, 14.068], [6.114, 6.959, 15.697], [4.658, 7.434, 14.202], [5.754, 1.323, 11.883], [8.414, 8.168, 18.254], [6.921, 5.464, 14.36], [9.41, 4.678, 15.781], [0.063, 3.098, 16.371], [0.567, 8.152, 17.834], [5.931, 2.994, 14.99], [3.638, 5.172, 14.729], [2.275, 1.768, 15.355], [5.854, 9.598, 19.403], [3.058, 10.042, 15.637], [1.51, 0.2, 14.349], [10.005, 1.056, 14.224]]}, "structure_after_r2SCAN": {"cell_angstrom": [10.5, 10.5, 29.0], "elements": "Si O O O O Si O Si O O O O O O O O Si O O O O Si Si O Si Si Si Si O O O O O O O O O Si O O O Si Si O O O Si O Si Si Si Si O O Si O O O O O O O Si Si O O Si Si O Si O O Hf O O O Hf O O Hf O Hf Hf Hf O O O Hf Hf Hf O O O O O O O O O O O Hf O Hf Hf O O O Hf Hf O Hf O Hf O O O O O Hf Hf O O O O O Hf O O O O Hf Hf O Hf O O O O O O O Hf Hf O Ce O Sc O Sc O Sc O Ce O O Ce O O Ce O O O O Sc O", "tags": "1111100110011010000000000111011101111111110010011001101101101011000000012121111111212112121212121221222211211111112122222122211122122111222212221111111111111111111111", "positions_angstrom": [[3.347, 6.51, 13.681], [5.846, 2.929, 10.252], [10.354, 8.45, 12.487], [1.928, 7.316, 13.937], [3.886, 10.392, 10.427], [8.188, 0.898, 6.904], [1.486, 5.811, 5.255], [2.488, 9.731, 11.106], [2.285, 8.13, 10.925], [5.612, 6.841, 7.252], [10.018, 4.666, 8.515], [8.357, 3.482, 10.071], [9.008, 4.935, 13.018], [2.063, 1.444, 7.875], [8.766, 9.009, 10.473], [3.98, 1.221, 5.927], [5.26, 0.381, 6.498], [0.76, 6.857, 7.571], [5.217, 0.581, 8.098], [10.128, 4.132, 6.008], [8.543, 2.496, 7.231], [6.962, 6.324, 8.05], [1.515, 7.2, 6.165], [6.756, 0.891, 6.092], [4.861, 9.972, 9.206], [2.006, 6.533, 11.135], [9.608, 2.55, 10.555], [8.621, 0.976, 13.064], [9.312, 0.175, 5.93], [9.024, 1.389, 11.525], [6.8, 4.915, 11.727], [2.418, 10.206, 12.643], [3.102, 7.544, 6.378], [8.43, 10.088, 16.104], [8.227, 9.886, 12.916], [3.23, 6.05, 12.104], [6.282, 9.526, 9.862], [0.075, 4.683, 12.554], [1.399, 10.446, 10.161], [10.382, 1.79, 9.323], [6.544, 5.401, 9.3], [8.79, 8.639, 12.055], [1.259, 4.335, 5.969], [4.125, 8.691, 8.513], [1.835, 5.793, 9.703], [7.865, 5.227, 7.185], [2.407, 1.551, 6.245], [7.912, 7.297, 12.356], [7.597, 5.763, 12.82], [0.943, 5.465, 8.392], [9.067, 4.085, 7.264], [7.753, 9.161, 9.228], [9.805, 7.029, 14.658], [0.387, 9.993, 7.794], [0.438, 7.906, 13.916], [7.623, 3.152, 15.986], [1.448, 0.438, 5.549], [0.379, 9.193, 14.927], [0.611, 6.056, 11.854], [7.754, 7.709, 8.483], [0.116, 3.482, 11.446], [8.077, 10.421, 8.249], [6.869, 4.154, 10.299], [3.471, 1.352, 15.977], [0.643, 8.482, 5.612], [5.111, 9.277, 6.173], [0.287, 9.986, 6.171], [4.492, 8.036, 7.056], [2.027, 2.975, 5.511], [0.948, 0.635, 8.796], [1.867, 4.512, 7.472], [4.8, 2.963, 13.048], [8.183, 10.043, 22.0], [0.407, 3.021, 19.281], [4.302, 10.036, 23.486], [3.291, 2.983, 19.839], [9.91, 1.259, 19.395], [7.292, 1.835, 13.416], [8.527, 1.496, 17.958], [1.831, 6.629, 18.157], [3.113, 6.528, 19.855], [4.505, 8.179, 19.371], [0.348, 1.282, 23.096], [1.895, 10.012, 18.088], [7.068, 1.294, 21.716], [0.394, 6.425, 19.48], [8.418, 6.597, 19.899], [5.6, 1.289, 23.11], [9.373, 8.374, 16.26], [2.94, 6.527, 22.005], [0.578, 10.012, 19.633], [1.493, 10.029, 23.524], [5.964, 4.8, 17.761], [4.302, 6.531, 23.487], [3.183, 10.088, 19.798], [1.494, 6.526, 23.524], [3.301, 1.003, 17.625], [6.747, 6.543, 23.538], [1.497, 3.028, 23.523], [8.572, 4.814, 17.926], [4.352, 4.787, 21.522], [0.35, 8.28, 23.101], [4.348, 1.284, 21.524], [0.349, 4.779, 23.1], [4.535, 1.308, 19.329], [5.717, 7.792, 17.565], [4.305, 3.039, 23.479], [7.881, 6.815, 16.274], [7.14, 6.432, 18.346], [9.685, 8.432, 19.502], [0.7, 5.725, 16.664], [7.162, 3.032, 18.171], [5.712, 3.012, 19.555], [9.862, 4.631, 19.507], [9.595, 1.294, 21.513], [3.04, 5.058, 17.777], [9.6, 8.288, 21.517], [4.352, 8.279, 21.528], [9.552, 10.043, 23.471], [5.599, 4.789, 23.112], [8.185, 6.543, 22.005], [4.007, 2.992, 16.27], [7.07, 8.291, 21.72], [6.748, 3.04, 23.532], [6.745, 10.04, 23.529], [8.56, 10.09, 19.924], [4.405, 4.678, 19.33], [4.828, 1.091, 15.06], [1.821, 1.279, 21.708], [9.554, 6.537, 23.478], [6.004, 1.308, 17.679], [8.183, 3.044, 22.001], [2.938, 10.03, 22.007], [0.419, 0.732, 17.378], [6.723, 9.883, 17.407], [3.005, 8.27, 17.895], [9.597, 4.791, 21.516], [1.826, 8.278, 21.715], [7.07, 4.796, 21.721], [1.822, 4.779, 21.71], [8.38, 3.113, 19.892], [9.556, 3.039, 23.473], [5.601, 8.286, 23.114], [2.938, 3.031, 22.002], [5.326, 10.162, 12.637], [2.068, 4.123, 15.879], [5.641, 6.474, 19.711], [9.454, 1.452, 16.208], [6.013, 9.182, 15.579], [4.502, 9.692, 14.347], [0.796, 4.434, 13.95], [5.952, 7.202, 15.542], [4.505, 7.598, 14.049], [5.593, 1.438, 11.841], [8.218, 8.426, 18.056], [6.803, 5.624, 14.226], [9.199, 4.891, 15.653], [-0.147, 3.284, 16.172], [0.371, 8.35, 17.65], [5.71, 3.252, 14.837], [3.627, 5.291, 14.697], [2.122, 1.961, 15.147], [5.651, 9.855, 19.188], [2.847, 10.218, 15.567], [1.354, 0.353, 14.239], [9.874, 1.177, 14.078]]}, "run_times": ["melt and quench of 2 cells with the learned potential PET-MAD, 64 runs (166 atoms): 2,159 to 4,455 s each on 4 vCPUs (AMD EPYC, Intel Xeon).", "r²SCAN relaxation, 127 runs (166 atoms): 387 to 5,953 s each on 16 vCPUs (AMD EPYC, Intel Xeon).", "HSE06 single point, 4 runs (166 atoms): 468 to 1,099 s each on 16 vCPUs (AMD EPYC, Intel Xeon)."]}